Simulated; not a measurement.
{"formula": "RhPd2Cu", "space_group": "R3m", "property": "relaxed structure and formation energy", "method": {"name": "r²SCAN", "program": "dft", "known_error": "On alloys and other crystals with few anions or none in our tests, it missed measured formation enthalpies by 0.05 eV per atom and volumes by 1.5% on average. Its competing phases and elements may have used any of our builds. Put on one zero, their energies agreed within 0.13 meV per atom in nine of ten, but about one magnetic run in fifty ended in another state."}, "notes": ["A learned potential took the relaxation's first steps, and DFT finished it. No distortion of lower symmetry was looked for, except any that an order of spins or orbitals brings, so the crystal may be unstable against one.", "The hull is built from a list of measured and predicted phases of these elements, in the same method. Most of those were relaxed by a learned potential and then loosely by DFT, which in a few left the potential's cell as it was.", "In our tests the cohesive energies of 22 transition metals missed by 0.4 eV per atom on average, and a compound carries its elements' errors in proportion.", "The states at the Fermi level are averaged over about 0.1 eV.", "A label such as Pd1 counts that element's sites, in the structure's order.", "The formation energy is relative to fcc Rh, fcc Pd (ferromagnetic in r²SCAN, unlike the real metal; the moments lower that metal by about 10 meV per Pd atom) and fcc Cu.", "Our list of phases has no other structure of this formula, so none was compared.", "The calculation leaves out spin–orbit coupling, which is strong on Rh, and can change or remove the moments, and with them the order and any gap.", "r²SCAN can give a metal moments that are too large, or that the real one lacks, and can choose the wrong order."], "caution": "Some of these results are doubtful; see the notes after them.", "structure": {"cell": {"a": 2.719, "c": 26.161}, "sites": [["Rh", "3a", 0, 0, 0], ["Pd", "3a", 0, 0, 0.2467], ["Pd", "3a", 0, 0, 0.4197], ["Cu", "3a", 0, 0, 0.833]], "relaxed_in": "r²SCAN", "before_relaxation": {"source": "a calculated one from the Alexandria database", "space_group": "R3m", "cell": {"a": 2.749, "c": 26.415}, "sites": [["Rh", "3a", 0, 0, 0], ["Pd", "3a", 0, 0, 0.2471], ["Pd", "3a", 0, 0, 0.419], ["Cu", "3a", 0, 0, 0.8328]]}}, "values": {"formation_energy_eV_per_atom": 0.03, "energy_above_hull_meV_per_atom": 92, "cohesive_energy_eV_per_atom": 4.35, "band_gap_eV": 0.0, "states_at_fermi_level_per_eV_per_atom": 1.04, "unenhanced_sommerfeld_coefficient_mJ_per_K2_per_mol_of_atoms": 2.44, "density_g_per_cm3": 11.28, "volume_Å3_per_atom": 13.96, "magnetic_order": "ferromagnetic", "kind_of_order_is_decided_in_this_method": false, "net_moment_μB_per_formula_unit": 1.54, "dimensions_of_bonding": 3, "is_polar": true, "nearest_neighbours_Å": {"Pd–Cu": 2.62, "Rh–Rh": 2.72}, "neighbours": {"Rh": "6 Rh at 2.72 Å and 6 Pd (3 at 2.75 and 3 at 2.76 Å) [anticuboctahedron]", "Pd1": "3 Cu at 2.62 Å, 6 Pd at 2.72 Å and 3 Rh at 2.76 Å [anticuboctahedron]", "Pd2": "3 Cu at 2.62 Å, 6 Pd at 2.72 Å and 3 Rh at 2.75 Å [cuboctahedron]", "Cu": "6 Pd at 2.62 Å and 6 Cu at 2.72 Å [cuboctahedron]"}, "lowest_mixture_of_other_formulas": [{"formula": "PdCu", "space_group": "Pm-3m", "share_of_atoms": 0.5, "formation_energy_eV_per_atom": -0.124, "structure_is_from": "the Materials Project"}, {"formula": "Pd", "share_of_atoms": 0.25}, {"formula": "Rh", "share_of_atoms": 0.25}], "energy_above_that_mixture_meV_per_atom": 92}, "notes_on_the_results": {"notes": ["The magnetic order is undecided, since the lowest states are too close to rank with confidence."]}, "run_times": {"relaxation_and_ground_state": ["The learned potential PET-MAD, first guess at the structure, which DFT may not use (4 atoms): 14 s on 4 vCPUs (AMD EPYC).", "r²SCAN single point, 8 runs: from 8 s (4 atoms, 675 k-points, light settings) to 40 s (8 atoms, 361 k-points, spin-polarised, light settings) on 4 vCPUs (Intel Xeon), summing to 2.9 min.", "r²SCAN single point, 5 runs (spin-polarised): from 9 s (16 atoms, 196 k-points, light settings) to 2.0 min (16 atoms, 400 k-points, light settings) on 16 vCPUs, summing to 3.6 min.", "r²SCAN relaxation (4 atoms, 784 k-points, spin-polarised, 5 steps): 31 s on 4 vCPUs (Intel Xeon).", "r²SCAN relaxation, 2 runs (4 atoms, spin-polarised): 46 s (4,563 k-points, 4 steps) and 52 s (5,400 k-points, 5 steps) on 16 vCPUs (Intel Xeon).", "r²SCAN single point (16 atoms, 200 k-points, spin-polarised, light settings): 93 s on 16 vCPUs (Intel Xeon).", "r²SCAN single point with band energies (4 atoms, 5,400 k-points, bands at 338 k-points, spin-polarised): 36 s on 16 vCPUs (Intel Xeon).", "Together these used 2.2 vCPU-hours."]}}